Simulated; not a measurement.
{"formula": "La4Bi2SbN2", "space_group": "C2/m", "property": "relaxed structure and formation energy", "method": {"name": "r²SCAN+rVV10", "program": "dft"}, "notes": ["A learned potential took the relaxation's first steps, and DFT finished it. No distortion of lower symmetry was looked for, except any that an order of spins or orbitals brings, so the crystal may be unstable against one.", "The values with spin–orbit coupling rest on a further run, with no atom moved. All the others leave it out.", "The hull is built from a list of measured and predicted phases of these elements, in the same method. Most of those were relaxed by a learned potential and then loosely by DFT, which in a few left the potential's cell as it was.", "Without spin–orbit coupling, which lowers free atoms of Tl, Pb, Bi and Po, the cohesive energy is too high.", "The states at the Fermi level are averaged over about 0.1 eV.", "A label such as La1 counts that element's sites, in the structure's order.", "Our list of phases has no other structure of this formula, so none was compared."], "values": {"formation_energy_eV_per_atom": -1.322, "energy_above_hull_meV_per_atom": 69, "cohesive_energy_eV_per_atom": 5.14, "band_gap_eV": 0.0, "states_at_fermi_level_per_eV_per_atom": 0.14, "unenhanced_sommerfeld_coefficient_mJ_per_K2_per_mol_of_atoms": 0.33, "density_g_per_cm3": 7.2, "volume_Å3_per_atom": 28.78, "magnetic_order": "none", "formation_energy_with_spin_orbit_eV_per_atom": -1.329, "band_gap_with_spin_orbit_eV": 0.0, "states_at_fermi_level_with_spin_orbit_per_eV_per_atom": 0.18, "dimensions_of_bonding": 3, "is_polar": false, "nearest_neighbours_Å": {"La–N": 2.2, "La–Sb": 3.23, "Bi–Sb": 3.29}, "neighbours": {"La1": "3 N (2 at 2.43 and 1 at 2.44 Å), 3 Bi (1 at 3.52 and 2 at 3.65 Å), 1 Sb at 3.70 Å and 5 La (2 at 3.72, 1 at 3.84 and 2 at 3.88 Å)", "La2": "1 N at 2.20 Å, 2 Sb at 3.23 Å, 4 La (1 at 3.51, 1 at 3.84 and 2 at 3.88 Å) and 4 Bi (2 at 3.54 and 2 at 3.60 Å)", "Bi": "1 Sb at 3.29 Å and 7 La at 3.52 to 3.65 Å", "Sb": "6 La (4 at 3.23 and 2 at 3.70 Å) and 2 Bi at 3.29 Å", "N": "4 La (1 at 2.20, 2 at 2.43 and 1 at 2.44 Å) [NLa₄ tetrahedron, uneven bonds, angles 100 to 117°]"}, "lowest_mixture_of_other_formulas": [{"formula": "La2BiN", "space_group": "P4/nmm", "share_of_atoms": 0.444, "formation_energy_eV_per_atom": -1.521, "structure_is_from": "the Materials Project"}, {"formula": "La2SbN", "space_group": "P4/nmm", "share_of_atoms": 0.444, "formation_energy_eV_per_atom": -1.608, "structure_is_by_analogy": true}, {"formula": "Bi", "share_of_atoms": 0.111}], "energy_above_that_mixture_meV_per_atom": 69}, "structure": {"cell": {"a": 18.046, "b": 4.142, "c": 7.571, "beta": 113.72}, "sites": [["La", "4i", 0.2221, 0, 0.2787], ["La", "4i", 0.4437, 0, 0.6426], ["Bi", "4i", 0.121, 0, 0.7718], ["Sb", "2a", 0, 0, 0], ["N", "4i", 0.3175, 0, 0.6155]], "relaxed_in": "r²SCAN+rVV10", "before_relaxation": {"source": "a calculated one from the Alexandria database", "space_group": "C2/m", "cell": {"a": 18.21, "b": 4.168, "c": 7.636, "beta": 113.81}, "sites": [["La", "4i", 0.2222, 0, 0.2813], ["La", "4i", 0.4428, 0, 0.6426], ["Bi", "4i", 0.1204, 0, 0.7721], ["Sb", "2a", 0, 0, 0], ["N", "4i", 0.317, 0, 0.6142]]}}, "notes_on_the_results": {"notes": ["Through its 3 N, La1 shares edges with 2 La, and corners with 5 La (La–N–La 111 to 117°). Through its 1 N, La2 shares corners with 3 La (La–N–La 111 to 114°). That count leaves out Bi and Sb.", "The formation energy is relative to double hcp La, rhombohedral Bi, rhombohedral Sb and N₂ molecules.", "No lower state came from starting with parallel spins."], "on_the_method": {"known_error": "On compounds with a large volume per atom in our tests, it missed measured formation enthalpies by 0.06 eV per atom and volumes by 1.7% on average. Its competing phases and elements may have used any of our builds. Put on one zero, their energies agreed within 0.13 meV per atom in nine of ten, but about one magnetic run in fifty ended in another state."}}, "run_times": {"relaxation_and_ground_state": ["The learned potential PET-MAD, first guess at the structure, which DFT may not use (9 atoms): 10 s on 4 vCPUs (Intel Xeon).", "r²SCAN+rVV10 single point, 2 runs (9 atoms): 15 s (135 k-points, light settings) and 16 s (36 k-points, spin-polarised) on 4 vCPUs (AMD EPYC).", "r²SCAN+rVV10 single point, 3 runs (9 atoms): from 7 s (135 k-points, spin-polarised, light settings) to 13 s (405 k-points) on 16 vCPUs (AMD EPYC), summing to 31 s.", "r²SCAN+rVV10 relaxation (9 atoms, 135 k-points, 7 steps): 17 s on 16 vCPUs (AMD EPYC).", "r²SCAN+rVV10 single point with band energies (9 atoms, 200 k-points, bands at 241 k-points): 18 s on 16 vCPUs (AMD EPYC).", "r²SCAN+rVV10 single point with density of states (9 atoms, 80 k-points, 640-point k-mesh for the density of states): 16 s on 16 vCPUs (AMD EPYC).", "r²SCAN+rVV10+SOC single point with density of states (9 atoms, 80 k-points, 640-point k-mesh for the density of states): 50 s on 16 vCPUs (AMD EPYC).", "Together these used 38 vCPU-minutes."]}}